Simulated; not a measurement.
{"material": "amorphous Er₀.₉Si₀.₁O₁.₁₃N₀.₂₈ on GaN", "family": "amorphous insulators on GaN and silicon carbide", "design": {"channel": "GaN", "host": "Er", "guest": "Si", "share": 0.1, "nitrogen": 0.2}, "what": "one cell of amorphous Er₀.₉Si₀.₁O₁.₁₃N₀.₂₈", "formula": "Er38N12O47Si4", "method": "Quenched from the melt with the learned potential PET-MAD, which also gave the vibrations, and relaxed with its cell in r²SCAN (our DFT code). The gap with vibrations is from one snapshot, so its difference from the gap at rest is noisy. A gap is at Γ. It passes over one filled level for every 20 anions, and up to as many empty ones that are spread over fewer than ten atoms. The optical permittivity is from r²SCAN in VASP.", "check_against_measurements": {"summary": "Barriers for holes were compared with 18 photoemission values from three groups, mostly of simple oxides on GaN. A change of insulator within one group's values was 0.63 eV off, against 1.03 eV for predicting no change, but among the metal oxides alone it was hardly better than predicting no change. Barriers for electrons failed the same check (1.6 eV off, no better than no change), and oxynitrides, the interface's own dipole and the other properties are unchecked.", "properties": {"barrier for holes": {"bar": "missed, with an error in a change of 0.63 eV, where 0.5 was allowed and predicting no change gives 1.03", "least_change_taken_as_resolved": "0.65 eV"}}, "failed": {"barrier for electrons": "an error in a change of 1.63 eV, against a bar of 0.50 and 1.60 for predicting no change"}}, "known_limit": "Against 12 measured cases on GaN and SiC, ten of this method's conduction edges were within about 0.8 eV, as often high as low. MgO's was about 3 eV too low, and that of an oxide of Al and Ti 1.5 eV too high. So a change in the barrier for electrons between insulators was no better than predicting none. Where our DFT code holds a lanthanide's 4f shell in the core, it uses pslibrary's PAW files with an added f projector. That projector was set by agreement with VASP, so a repeat in VASP isn't wholly independent.", "caveats": ["The learned potential treated Er as Y. DFT has Er with its 4f shell in the core, so the edges leave out any 4f levels.", "By our own rule, a cell is partly crystallised if its cations' strongest Bragg peak is over half a perfect crystal's. Glassy ones have 0.15 to 0.4 of it, and some lie between.", "The hybrid's gaps of these glasses can miss those of real films by about 2 eV either way. Silica's is 9.9 eV against a measured 8.9 (Afanas'ev and Stesmans, 2000), and MgO's barriers on GaN are 2.3 eV for holes and 0.1 for electrons, against a measured 1.2 and 2.8 (Supardan and colleagues, 2019)."], "quench_ps": 13.8, "partly_crystallised": false, "density_g_cm3": 8.484, "optical_permittivity_zz": 4.222, "gap_ev": {"r2scan": 2.991, "hse06": 3.77, "dielectric_dependent_pbe0": 4.392, "dielectric_dependent_pbe0_with_vibrations": 4.193}, "cations": {"Er": {"anions_around": 6.184, "median_bond_angstrom": 2.275}, "Si": {"anions_around": 4.0, "median_bond_angstrom": 1.665}}, "largest_force_left_ev_angstrom": 0.028, "structure_from_learned_potential": {"lattice_angstrom": [[11.481, 0.0, 0.0], [0.0, 11.481, 0.0], [0.0, 0.0, 11.481]], "sites_fractional": [["Er", 0.8028, 0.6977, 0.5244], ["Er", 0.2102, 0.1979, 0.0709], ["O", 0.5747, 0.9403, 0.6916], ["Er", 0.8325, 0.6729, 0.8739], ["Er", 0.0942, 0.6982, 0.9745], ["O", 0.6408, 0.598, 0.4435], ["O", 0.0191, 0.8484, 0.3349], ["Er", 0.0192, 0.4864, 0.1842], ["O", 0.4549, 0.75, 0.6044], ["O", 0.336, 0.0443, 0.0705], ["Er", 0.7507, 0.4208, 0.0703], ["N", 0.3865, 0.5085, 0.2558], ["O", 0.9546, 0.6459, 0.2769], ["Er", 0.8004, 0.1958, 0.8898], ["Er", 0.9226, 0.0004, 0.4333], ["Er", 0.3008, 0.9581, 0.8948], ["Er", 0.7804, 0.9799, 0.6783], ["Si", 0.543, 0.0724, 0.7444], ["O", 0.4102, 0.7988, 0.8875], ["N", 0.8989, 0.8603, 0.5707], ["Er", 0.5808, 0.7647, 0.7737], ["O", 0.7618, 0.0786, 0.5166], ["O", 0.9276, 0.0505, 0.7791], ["O", 0.2471, 0.9893, 0.3339], ["N", 0.6867, 0.7827, 0.945], ["Er", 0.4385, 0.2818, 0.2902], ["O", 0.518, 0.1262, 0.2122], ["N", 0.3143, 0.5074, 0.5981], ["Er", 0.5005, 0.1664, 0.0209], ["O", 0.601, 0.2602, 0.4026], ["Er", 0.262, 0.451, 0.4207], ["Er", 0.3116, 0.7007, 0.7282], ["N", 0.8911, 0.3052, 0.0349], ["Er", 0.9114, 0.1734, 0.1779], ["Er", 0.5131, 0.732, 0.0353], ["O", 0.7842, 0.3652, 0.5286], ["O", 0.3506, 0.28, 0.462], ["O", 0.1642, 0.8691, 0.0113], ["N", 0.5385, 0.3798, 0.6771], ["Er", 0.4124, 0.96, 0.2341], ["Er", 0.2864, 0.4668, 0.9799], ["O", 0.3727, 0.7532, 0.1954], ["O", 0.5723, 0.8735, 0.1573], ["O", 0.2008, 0.6097, 0.127], ["Er", 0.967, 0.3577, 0.4502], ["Si", 0.3004, 0.6344, 0.2304], ["N", 0.7281, 0.654, 0.6952], ["O", 0.9867, 0.8078, 0.8529], ["O", 0.1348, 0.3818, 0.0615], ["Si", 0.5062, 0.5105, 0.1632], ["Er", 0.6452, 0.0707, 0.3578], ["O", 0.081, 0.0484, 0.5638], ["Er", 0.7516, 0.9001, 0.1032], ["Er", 0.5644, 0.4454, 0.8607], ["O", 0.9688, 0.5438, 0.7843], ["O", 0.7491, 0.4869, 0.8866], ["Er", 0.0027, 0.9824, 0.9469], ["O", 0.6032, 0.6136, 0.1895], ["N", 0.4716, 0.529, 0.0224], ["Er", 0.0707, 0.6703, 0.4387], ["O", 0.9991, 0.1822, 0.3584], ["O", 0.2648, 0.8946, 0.7082], ["O", 0.2056, 0.5984, 0.8595], ["O", 0.8328, 0.0523, 0.0167], ["O", 0.4823, 0.5998, 0.7814], ["O", 0.9491, 0.5716, 0.0235], ["O", 0.0641, 0.0727, 0.1228], ["Er", 0.005, 0.4051, 0.9135], ["Er", 0.5121, 0.5588, 0.5946], ["Er", 0.1378, 0.9175, 0.196], ["Er", 0.3519, 0.3156, 0.6521], ["O", 0.1496, 0.0923, 0.8766], ["N", 0.1225, 0.316, 0.561], ["O", 0.9423, 0.8283, 0.1249], ["O", 0.5839, 0.3926, 0.1995], ["N", 0.7793, 0.8065, 0.3093], ["O", 0.8021, 0.0476, 0.2614], ["O", 0.0866, 0.4761, 0.3612], ["O", 0.4652, 0.0642, 0.8618], ["O", 0.3684, 0.2912, 0.001], ["Er", 0.8218, 0.4704, 0.6915], ["Er", 0.6951, 0.4288, 0.3654], ["Er", 0.6464, 0.2435, 0.5909], ["Er", 0.4182, 0.9278, 0.5606], ["N", 0.517, 0.9288, 0.3981], ["O", 0.9163, 0.3019, 0.7693], ["O", 0.9377, 0.5535, 0.5381], ["O", 0.255, 0.2392, 0.2527], ["N", 0.6728, 0.1358, 0.755], ["O", 0.1788, 0.3567, 0.8052], ["Er", 0.0647, 0.8749, 0.6733], ["Er", 0.595, 0.7565, 0.3236], ["O", 0.8521, 0.3971, 0.2648], ["Er", 0.0673, 0.187, 0.7152], ["Si", 0.9126, 0.7787, 0.2582], ["Er", 0.1253, 0.4992, 0.6776], ["Er", 0.183, 0.1596, 0.4196], ["O", 0.1369, 0.7019, 0.6179], ["O", 0.6414, 0.288, 0.9739], ["O", 0.4605, 0.1239, 0.6372], ["O", 0.2383, 0.6562, 0.3557]]}, "structure_after_r2scan": {"lattice_angstrom": [[11.363, 0.094, 0.041], [0.094, 11.202, 0.007], [0.041, 0.007, 11.361]], "sites_fractional": [["Er", 0.802, 0.6955, 0.5241], ["Er", 0.2114, 0.1961, 0.0694], ["O", 0.5779, 0.9358, 0.6892], ["Er", 0.8318, 0.6737, 0.8734], ["Er", 0.0892, 0.6972, 0.9753], ["O", 0.6415, 0.5971, 0.4441], ["O", 0.0195, 0.8539, 0.327], ["Er", 0.0174, 0.4858, 0.1854], ["O", 0.4548, 0.7489, 0.6076], ["O", 0.3365, 0.0414, 0.0715], ["Er", 0.7512, 0.4196, 0.0673], ["N", 0.3845, 0.5107, 0.2591], ["O", 0.9545, 0.6463, 0.2781], ["Er", 0.802, 0.1929, 0.889], ["Er", 0.9287, 0.0051, 0.4325], ["Er", 0.3004, 0.9581, 0.8945], ["Er", 0.7826, 0.9729, 0.676], ["Si", 0.5451, 0.0699, 0.746], ["O", 0.409, 0.7971, 0.8869], ["N", 0.9062, 0.8551, 0.5636], ["Er", 0.5789, 0.7616, 0.7765], ["O", 0.764, 0.0753, 0.5164], ["O", 0.9309, 0.0447, 0.7745], ["O", 0.245, 0.9897, 0.3345], ["N", 0.6836, 0.7835, 0.9466], ["Er", 0.4395, 0.2845, 0.2922], ["O", 0.519, 0.1277, 0.2134], ["N", 0.3158, 0.509, 0.6009], ["Er", 0.5013, 0.1624, 0.0225], ["O", 0.6022, 0.259, 0.4036], ["Er", 0.2614, 0.4554, 0.4244], ["Er", 0.3106, 0.6994, 0.7293], ["N", 0.8926, 0.3027, 0.0311], ["Er", 0.9151, 0.1754, 0.1789], ["Er", 0.5106, 0.7367, 0.038], ["O", 0.7847, 0.3645, 0.5298], ["O", 0.3506, 0.281, 0.4621], ["O", 0.1645, 0.8673, 0.0059], ["N", 0.5391, 0.3768, 0.6785], ["Er", 0.413, 0.964, 0.2395], ["Er", 0.2852, 0.4676, 0.9812], ["O", 0.3608, 0.7627, 0.1925], ["O", 0.5704, 0.8764, 0.159], ["O", 0.1954, 0.6102, 0.1285], ["Er", 0.9695, 0.3615, 0.4522], ["Si", 0.2954, 0.6382, 0.2317], ["N", 0.7321, 0.6602, 0.6964], ["O", 0.9847, 0.8065, 0.8522], ["O", 0.135, 0.3811, 0.0615], ["Si", 0.5046, 0.5126, 0.1646], ["Er", 0.648, 0.0683, 0.3574], ["O", 0.0806, 0.0506, 0.5614], ["Er", 0.7496, 0.8999, 0.1003], ["Er", 0.5602, 0.4396, 0.8637], ["O", 0.9661, 0.5421, 0.7849], ["O", 0.7429, 0.4869, 0.8843], ["Er", 0.0039, 0.9812, 0.9481], ["O", 0.5984, 0.62, 0.1892], ["N", 0.4683, 0.531, 0.0232], ["Er", 0.0657, 0.678, 0.4404], ["O", 0.0031, 0.1874, 0.357], ["O", 0.263, 0.896, 0.7095], ["O", 0.2022, 0.5965, 0.8596], ["O", 0.8338, 0.0511, 0.0162], ["O", 0.4818, 0.5964, 0.7813], ["O", 0.9453, 0.5686, 0.0233], ["O", 0.0673, 0.0708, 0.1235], ["Er", 0.0073, 0.4027, 0.9133], ["Er", 0.5106, 0.5563, 0.596], ["Er", 0.1472, 0.9136, 0.1932], ["Er", 0.3495, 0.3151, 0.652], ["O", 0.148, 0.0947, 0.8784], ["N", 0.1252, 0.3195, 0.5607], ["O", 0.9412, 0.8257, 0.1161], ["O", 0.5863, 0.3935, 0.2018], ["N", 0.7767, 0.8103, 0.3036], ["O", 0.8063, 0.0522, 0.2621], ["O", 0.0876, 0.4781, 0.3617], ["O", 0.4685, 0.0584, 0.8657], ["O", 0.3695, 0.2895, 0.9939], ["Er", 0.8203, 0.469, 0.6943], ["Er", 0.6971, 0.4262, 0.3654], ["Er", 0.6489, 0.2415, 0.59], ["Er", 0.4193, 0.9282, 0.5648], ["N", 0.5171, 0.9302, 0.4014], ["O", 0.9166, 0.3002, 0.7686], ["O", 0.9365, 0.5539, 0.5391], ["O", 0.2602, 0.2365, 0.2494], ["N", 0.6758, 0.1328, 0.7549], ["O", 0.179, 0.3532, 0.8022], ["Er", 0.064, 0.8775, 0.6746], ["Er", 0.5975, 0.7582, 0.3247], ["O", 0.8539, 0.3949, 0.2631], ["Er", 0.0687, 0.1876, 0.7142], ["Si", 0.9121, 0.7818, 0.2533], ["Er", 0.124, 0.5016, 0.6781], ["Er", 0.185, 0.1626, 0.4174], ["O", 0.1367, 0.7015, 0.6189], ["O", 0.6424, 0.2846, 0.9767], ["O", 0.4579, 0.1227, 0.6407], ["O", 0.2337, 0.6626, 0.3589]]}, "run_times": ["r²SCAN and HSE06 on the channel's crystal in our DFT code (4 atoms): 11 s on 16 vCPUs (Intel Xeon).", "melt, quench and vibrations of the glass with PET-MAD, 6 runs (101 atoms): 1,414 to 2,026 s each on 4 vCPUs (AMD EPYC).", "r²SCAN relaxation of the glass in our DFT code, 6 runs (101 atoms): 133 to 715 s each on 16 vCPUs (AMD EPYC, Intel Xeon).", "levels of the glass in our DFT code, once with HSE06 and twice with dielectric-dependent PBE0, 6 runs (101 atoms): 257 to 422 s each on 16 vCPUs (AMD EPYC, Intel Xeon).", "melt and quench of the insulator on the channel with PET-MAD, 10 runs (282 atoms): 724 to 2,826 s each on 16 vCPUs (AMD EPYC, Intel Xeon).", "r²SCAN relaxation of the stack in our DFT code, 10 runs (372 atoms): 563 to 1,812 s each on 16 vCPUs (AMD EPYC, Intel Xeon)."]}